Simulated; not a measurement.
{"formula": "Pd2NiAl", "space_group": "I4/mmm", "property": "plasma frequency and Fermi velocity", "method": {"name": "r²SCAN", "program": "The DFT code and BoltzTraP2 26.3.1", "known_error": "In our tests on 28 metals, its plasma frequencies missed the measured ones by 13% in the median and were mostly too high, most of all in the magnets Fe and FeSn, at 1.7 and 2.6 times the measured."}, "notes": ["BoltzTraP2 interpolated the bands from 310 irreducible k-points. The sums over the Fermi surface are at 300 K, without spin–orbit coupling, averaged over magnetic domains. The plasma frequency is Drude's, unscreened. All electrons are taken to have one mean free path λ, which isn't calculated. Correlations that make electrons heavier are left out.", "These are the figures of the magnetic order that is given, and can change much with that order.", "The remaining notes are on the crystal's structure and ground state.", "r²SCAN can give a metal moments that are too large, or that the real one lacks, and can choose the wrong order."], "caution": "The crystal's structure or ground state is in some doubt; see the notes after the results.", "values": {"plasma_frequency_eV": 3.88, "rms_fermi_velocity_1e5_m_per_s": 3.28, "resistivity_times_mean_free_path_1e-16_ohm_m2": 13.3, "lowest_plasma_frequency_eV": 3.57, "highest_plasma_frequency_eV": 4.43, "resistivity_times_mean_free_path_along_best_axis_1e-16_ohm_m2": 11.1, "resistivity_times_mean_free_path_along_worst_axis_1e-16_ohm_m2": 14.8}, "structure": {"cell": {"a": 3.982, "c": 6.748}, "sites": [["Pd", "4d", 0, 0.5, 0.25], ["Ni", "2a", 0, 0, 0], ["Al", "2b", 0, 0, 0.5]], "relaxed_in": "r²SCAN", "starting_structure": "a calculated one from the Alexandria database"}, "ground_state": {"method": "r²SCAN", "program": "dft", "energy_above_hull_meV_per_atom": 77, "magnetic_order": "antiferromagnetic"}, "notes_on_the_results": {"notes": ["The plasma frequency is 3.57 eV in the ab plane and 4.43 along c, with a root mean square of 3.88. On their own k-mesh, these sums have 0.72 states per eV and atom at the Fermi level.", "The resistivity times λ is 14.8 × 10⁻¹⁶ Ω m² in the ab plane and 11.1 along c, with a harmonic mean of 13.3.", "The remaining notes are on the crystal's structure and ground state.", "In its magnetic order, a distortion strains the crystal by up to 0.2%, which is averaged out in the structure that is given."]}, "run_times": {"this_property": ["r²SCAN single point with band energies, 3 runs (8 atoms, 2,304 k-points, spin-polarised): from 27 s (bands at 320 k-points) to 44 s (bands at 310 k-points) on 16 vCPUs (AMD EPYC), summing to 1.7 min.", "BoltzTraP2, band interpolation and Boltzmann transport, 2 runs (8 atoms, 14 bands): 12 s (123 irreducible k-points) and 12 s (310 irreducible k-points) on 4 vCPUs (AMD EPYC).", "Together these used 29 vCPU-minutes."]}}